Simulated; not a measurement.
{"formula": "LaAuTe2", "space_group": "P-42_1m", "property": "spin–orbit splittings at the band edges", "method": {"name": "r²SCAN with spin–orbit coupling", "program": "dft", "known_error": "In our tests on 11 semiconductors with no atom heavier than tellurium, r²SCAN's split-off energies were typically 5% under the measured ones (in Carrier and Wei, arXiv:cond-mat/0403409), while its gaps are usually too narrow, and its spin splittings have had only one test against measurement (Sakano et al., arXiv:1205.3005)."}, "notes": ["The bands, and so the gap, were made self-consistent with spin–orbit coupling, with no atom moved.", "Coordinates of k are in the reciprocal axes of the conventional cell.", "The remaining notes are on the crystal's structure and ground state.", "Without spin–orbit coupling, a narrow gap in r²SCAN+rVV10 of a compound of Sb, Te, Hg or Tl can be too wide as well as too narrow.", "With spin–orbit coupling a gap in r²SCAN+rVV10 is usually too narrow, so it needn't be nearer the real one than the gap without."], "structure": {"cell": {"a": 7.036, "c": 5.109}, "sites": [["La", "2c", 0, 0.5, 0.1867], ["Au", "2a", 0, 0, 0], ["Te", "4e", 0.1975, 0.6975, 0.7123]], "relaxed_in": "r²SCAN+rVV10", "starting_structure": "a calculated one from the Alexandria database"}, "values": {"r²SCAN_gap_without_the_coupling_eV": 0.59, "r²SCAN_gap_with_the_coupling_eV": 0.48, "valence_top_at": "near k = (0.02, 0.02, 0)", "conduction_bottom_at": "near k = (0.01, 0, 0)", "valence_spin_splitting_meV": 44, "valence_spin_splitting_coefficient_α_eV_Å": 0.93, "conduction_spin_splitting_meV": 7, "conduction_spin_splitting_coefficient_α_eV_Å": 0.39}, "ground_state": {"method": "r²SCAN+rVV10", "program": "dft", "energy_above_hull_meV_per_atom": 166, "magnetic_order": "none"}, "notes_on_the_results": {"notes": ["Without the coupling, neither edge is a threefold level that lies clear of the other bands, so no split-off energy is given.", "Spins at the valence edge: the band's two branches lie 44 meV apart. The edge lies 0.026 Å⁻¹ from Γ, where time reversal makes them meet, and 12 meV higher than the band there. Near Γ they part by 2αk, with a linear coefficient α of 0.93 eV Å across [0 0 1] and next to nothing along it. The two branches carry next to no spin. What they have is about 3% of a full spin, and its share on one axis, 50%, doesn't count.", "Spins at the conduction edge: the band's two branches lie 7.1 meV apart. The edge lies 0.009 Å⁻¹ from Γ, where time reversal makes them meet, and 1.9 meV lower than the band there. Near Γ they part by 2αk, with a linear coefficient α of 0.39 eV Å across [0 0 1] and next to nothing along it. The spins turn the opposite way to k as k goes round the point, in Dresselhaus's pattern. Their component along any one axis makes up at most 50% of their squared length, with each direction of k weighted by its splitting squared. Rashba's pattern makes up 0% of the spins' squared length, with the same weights.", "The remaining notes are on the crystal's structure and ground state.", "Another structure of this formula, one from OQMD in space group Pbcm, lies 142 meV per atom below the crystal."]}, "run_times": {"this_property": ["r²SCAN single point, 2 runs (8 atoms): 8 s (48 k-points) and 13 s (144 k-points) on 4 vCPUs (AMD EPYC).", "r²SCAN single point with band energies, 2 runs (8 atoms, 96 k-points): 12 s (bands at 6 k-points) and 22 s (bands at 58 k-points) on 4 vCPUs (AMD EPYC).", "r²SCAN+SOC single point with band energies (8 atoms, 54 k-points, with a search for the band edges over many further k-points): 30 s on 16 vCPUs (AMD EPYC).", "Together these used 12 vCPU-minutes."]}}